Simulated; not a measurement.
{"material": "amorphous La₀.₇Ga₀.₃O₁.₅ on GaAs", "family": "amorphous insulators on silicon, germanium and other cubic channels", "design": {"channel": "GaAs", "host": "La", "guest": "Ga", "share": 0.3, "nitrogen": 0}, "what": "one periodic stack of amorphous La₀.₇Ga₀.₃O₁.₅ and GaAs(001), with two interfaces", "formula": "Ga63La35As40O87", "method": "A stack is periodic, with two abrupt interfaces on GaAs(001), and has no native oxide, interlayer, hydrogen or fixed charge. Both of the channel's faces end in Ga. The insulator has just enough extra anions to take the electrons of the faces' cut bonds. The insulator was melted and quenched between the faces by the learned potential PET-MAD, with every mass set to 25 u, under restraints that keep the channel whole, its back bonds free of anions, the anions apart and the film unpolarised. Then r²SCAN relaxed it for up to about eight steps at one k-point, with the channel's inner planes held, and lined up the two sides by the potentials at their atoms. The insulator's edges are medians over 6 cells of the glass alone, which PET-MAD quenched and r²SCAN relaxed. They are from PBE0 with 1/ε∞ of exact exchange, in one snapshot of PET-MAD's zero-point and 300 K vibrations. The channel's edges are HSE06's at r²SCAN's lattice, with the valence edge raised as spin–orbit coupling raises r²SCAN's. The code is our DFT code, but for the channel's lattice and spin–orbit shift and the glass's ε∞, which are VASP's.", "check_against_measurements": {"summary": "This method failed its check, against internal photoemission from one group on 12 channels and photoemission from seven groups on silicon. Between channels, a change in the insulator's conduction edge over the channel's valence edge was 0.68 eV off (root mean square), where 0.5 was allowed and predicting no change gives 0.70. A change of insulator was 0.69 eV off for electrons, against 0.64, and 0.87 for holes, against 0.92. Without silica, both were about twice as far off as predicting no change. Against internal photoemission, the conduction edges of insulators other than silica lay 0.5 eV too low on silicon, on average, and 0.5 eV too high on germanium. Barriers for holes were 0.7 eV too high on average, and Al₂O₃'s and HfO₂'s on silicon 0.9 to 2.3 eV too high. Nine of the alloy channels weren't compared, SiGe among them. The channel's gap, which the barrier for electrons subtracts, is unchecked, as are the density, the permittivity and the bonds.", "properties": {}}, "caveats": ["The potential feels no long-range field, and it sets where the ions near the interface end up, and so the interface's dipole. Melting eight pairs again in r²SCAN moved their mean barriers by up to 0.7 eV, and the standard errors leave that out.", "A stack has a gap if r²SCAN gives it over 0.3 eV at its one k-point. The others are averaged in, and the mean is unsound if they are the majority.", "By our own rule, a cell is partly crystallised if its cations' strongest Bragg peak is over half a perfect crystal's. Glassy ones have 0.15 to 0.4 of it, and some lie between.", "The hybrid's gaps of these glasses can miss those of real films by about 2 eV either way. Silica's is 9.9 eV against a measured 8.9 (Afanas'ev and Stesmans, 2000)."], "against_photoemission": "This very pair wasn't compared. In the check's AlLaO₃ on GaAs, the insulator's conduction edge over the channel's valence edge is 0.48 eV above one group's measured value, and the barrier for holes is 0.13 eV below what follows from that group's gap of the insulator. This design may miss by another amount.", "this_stack": {"electron_barrier_ev": 1.593, "hole_barrier_ev": 2.481, "r2scan_gap_at_one_k_point_ev": 1.759}, "mean_of_all_stacks": {"electron_barrier_ev": 1.787, "hole_barrier_ev": 2.287, "percent_with_a_gap": 100.0}, "partly_crystallised": false, "strongest_bragg_peak_of_the_cations": 0.226, "mean_atom_of_the_channel_faces": {"bonds_to_insulator_anions": 1.938, "bonds_to_insulator_cations": 0.0, "bonds_along_the_face": 0.0, "share_with_under_four_bonds": 0.062}, "largest_force_left_ev_angstrom": 0.24, "quench_ps": 13.8, "structure_from_learned_potential": {"lattice_angstrom": [[11.336, 0.0, 0.0], [0.0, 11.336, 0.0], [0.0, 0.0, 33.468]], "sites_fractional": [["Ga", 0.0083, 0.0211, 0.4237], ["Ga", 0.3152, 0.2722, 0.4336], ["Ga", 0.9642, 0.4521, 0.4122], ["Ga", 0.2542, 0.776, 0.4228], ["Ga", 0.4939, 0.9732, 0.4264], ["Ga", 0.7672, 0.2643, 0.4261], ["Ga", 0.4831, 0.4905, 0.409], ["Ga", 0.6994, 0.7007, 0.4237], ["As", 0.1411, 0.363, 0.3869], ["As", 0.3844, 0.1231, 0.3846], ["As", 0.1193, 0.8842, 0.3805], ["As", 0.3555, 0.6313, 0.3785], ["As", 0.6282, 0.3639, 0.3789], ["As", 0.8765, 0.1331, 0.381], ["As", 0.6291, 0.8677, 0.3832], ["As", 0.8726, 0.6249, 0.3839], ["Ga", 0.0055, 0.2515, 0.3391], ["Ga", 0.2512, 0.0045, 0.3394], ["Ga", 0.9991, 0.751, 0.3391], ["Ga", 0.2419, 0.4962, 0.3386], ["Ga", 0.5002, 0.2451, 0.338], ["Ga", 0.7528, 0.0011, 0.3398], ["Ga", 0.4963, 0.7501, 0.3391], ["Ga", 0.7487, 0.4979, 0.3383], ["As", 0.125, 0.125, 0.2964], ["As", 0.375, 0.375, 0.2964], ["As", 0.125, 0.625, 0.2964], ["As", 0.375, 0.875, 0.2964], ["As", 0.625, 0.125, 0.2964], ["As", 0.875, 0.375, 0.2964], ["As", 0.625, 0.625, 0.2964], ["As", 0.875, 0.875, 0.2964], ["Ga", 0.0, 0.0, 0.254], ["Ga", 0.25, 0.25, 0.254], ["Ga", 0.0, 0.5, 0.254], ["Ga", 0.25, 0.75, 0.254], ["Ga", 0.5, 0.0, 0.254], ["Ga", 0.75, 0.25, 0.254], ["Ga", 0.5, 0.5, 0.254], ["Ga", 0.75, 0.75, 0.254], ["As", 0.125, 0.375, 0.2117], ["As", 0.375, 0.125, 0.2117], ["As", 0.125, 0.875, 0.2117], ["As", 0.375, 0.625, 0.2117], ["As", 0.625, 0.375, 0.2117], ["As", 0.875, 0.125, 0.2117], ["As", 0.625, 0.875, 0.2117], ["As", 0.875, 0.625, 0.2117], ["Ga", 0.0, 0.25, 0.1694], ["Ga", 0.25, 0.0, 0.1694], ["Ga", 0.0, 0.75, 0.1694], ["Ga", 0.25, 0.5, 0.1694], ["Ga", 0.5, 0.25, 0.1694], ["Ga", 0.75, 0.0, 0.1694], ["Ga", 0.5, 0.75, 0.1694], ["Ga", 0.75, 0.5, 0.1694], ["As", 0.125, 0.125, 0.127], ["As", 0.375, 0.375, 0.127], ["As", 0.125, 0.625, 0.127], ["As", 0.375, 0.875, 0.127], ["As", 0.625, 0.125, 0.127], ["As", 0.875, 0.375, 0.127], ["As", 0.625, 0.625, 0.127], ["As", 0.875, 0.875, 0.127], ["Ga", 0.0005, 0.9983, 0.0834], ["Ga", 0.2514, 0.2488, 0.0832], ["Ga", 0.0037, 0.4982, 0.0858], ["Ga", 0.2438, 0.7583, 0.0864], ["Ga", 0.4983, 0.0022, 0.0816], ["Ga", 0.7537, 0.2486, 0.0846], ["Ga", 0.5076, 0.4955, 0.0856], ["Ga", 0.7518, 0.7489, 0.0825], ["As", 0.1335, 0.3845, 0.0417], ["As", 0.3675, 0.1273, 0.0365], ["As", 0.119, 0.8686, 0.0395], ["As", 0.3953, 0.6495, 0.05], ["As", 0.6293, 0.3711, 0.0411], ["As", 0.8855, 0.1324, 0.0401], ["As", 0.6343, 0.8809, 0.0379], ["As", 0.884, 0.6171, 0.0416], ["Ga", 0.9991, 0.2717, 0.9964], ["Ga", 0.2467, 0.984, 0.9949], ["Ga", 0.0244, 0.7114, 0.996], ["Ga", 0.2686, 0.5359, 0.0118], ["Ga", 0.5246, 0.2307, 0.9977], ["Ga", 0.7444, 0.0289, 0.9969], ["Ga", 0.4823, 0.7774, 0.9983], ["Ga", 0.7806, 0.4731, 0.0005], ["La", 0.2439, 0.9875, 0.5955], ["La", 0.661, 0.8488, 0.6734], ["Ga", 0.4271, 0.4027, 0.6054], ["O", 0.9081, 0.9468, 0.8008], ["La", 0.0495, 0.6705, 0.5956], ["O", 0.6267, 0.047, 0.6856], ["O", 0.571, 0.6953, 0.5569], ["O", 0.7908, 0.8348, 0.8725], ["O", 0.8112, 0.0203, 0.9469], ["O", 0.6138, 0.1089, 0.9759], ["O", 0.0925, 0.2444, 0.9515], ["O", 0.4107, 0.2638, 0.6318], ["La", 0.9455, 0.1472, 0.8137], ["Ga", 0.2098, 0.1264, 0.7839], ["Ga", 0.8118, 0.0579, 0.4895], ["Ga", 0.0549, 0.3082, 0.7334], ["La", 0.0594, 0.4529, 0.8293], ["O", 0.3613, 0.5998, 0.509], ["O", 0.3172, 0.8365, 0.5448], ["O", 0.1585, 0.9712, 0.9476], ["La", 0.5494, 0.0854, 0.7449], ["O", 0.1392, 0.8535, 0.8707], ["La", 0.8593, 0.9536, 0.5826], ["O", 0.5494, 0.2441, 0.8021], ["La", 0.6747, 0.4151, 0.8319], ["O", 0.9649, 0.1129, 0.882], ["O", 0.6541, 0.0055, 0.8091], ["O", 0.5434, 0.5084, 0.6231], ["La", 0.8384, 0.6123, 0.7698], ["O", 0.0586, 0.8844, 0.6007], ["O", 0.1066, 0.0943, 0.4599], ["O", 0.1696, 0.0777, 0.5418], ["La", 0.2822, 0.1878, 0.681], ["O", 0.7229, 0.1852, 0.4723], ["Ga", 0.872, 0.6461, 0.6798], ["La", 0.2257, 0.5509, 0.6855], ["O", 0.4343, 0.382, 0.5497], ["O", 0.3079, 0.223, 0.4859], ["O", 0.1688, 0.7753, 0.4706], ["O", 0.8726, 0.3576, 0.9736], ["O", 0.509, 0.7322, 0.9463], ["O", 0.1376, 0.616, 0.5374], ["O", 0.3801, 0.8909, 0.8816], ["La", 0.2886, 0.0094, 0.49], ["O", 0.293, 0.4985, 0.615], ["O", 0.1589, 0.6234, 0.9797], ["O", 0.3335, 0.3413, 0.887], ["O", 0.773, 0.2243, 0.8428], ["O", 0.8545, 0.7582, 0.6395], ["La", 0.9098, 0.7711, 0.4923], ["O", 0.3673, 0.113, 0.9261], ["O", 0.2355, 0.6901, 0.7368], ["O", 0.5169, 0.8648, 0.7342], ["O", 0.8845, 0.7488, 0.5565], ["Ga", 0.2489, 0.715, 0.5144], ["La", 0.4027, 0.3606, 0.7641], ["O", 0.8698, 0.3764, 0.4464], ["O", 0.7148, 0.7574, 0.7925], ["O", 0.1581, 0.9266, 0.7159], ["O", 0.8882, 0.042, 0.6484], ["O", 0.9509, 0.7428, 0.7198], ["O", 0.9794, 0.7353, 0.9436], ["O", 0.4308, 0.5389, 0.7245], ["O", 0.5076, 0.0277, 0.4784], ["O", 0.9226, 0.2818, 0.6105], ["La", 0.0695, 0.8432, 0.7711], ["O", 0.8526, 0.5319, 0.8334], ["O", 0.2205, 0.9725, 0.8015], ["O", 0.3392, 0.746, 0.8109], ["O", 0.4476, 0.0601, 0.5607], ["La", 0.8575, 0.3298, 0.5459], ["La", 0.5325, 0.2129, 0.5184], ["La", 0.0209, 0.8969, 0.6692], ["La", 0.5296, 0.6979, 0.7734], ["O", 0.9884, 0.3061, 0.6825], ["O", 0.3409, 0.153, 0.7524], ["La", 0.5649, 0.1183, 0.6221], ["La", 0.2475, 0.4244, 0.5224], ["La", 0.5632, 0.8963, 0.5387], ["O", 0.408, 0.4017, 0.448], ["O", 0.6695, 0.2032, 0.566], ["O", 0.7197, 0.6636, 0.7074], ["O", 0.5274, 0.3158, 0.9498], ["Ga", 0.7656, 0.8855, 0.8214], ["O", 0.2521, 0.5832, 0.8906], ["O", 0.6497, 0.5156, 0.7698], ["O", 0.5854, 0.5901, 0.4346], ["O", 0.022, 0.5581, 0.6628], ["O", 0.7236, 0.4151, 0.8984], ["O", 0.7539, 0.9385, 0.5204], ["O", 0.9656, 0.3735, 0.7732], ["La", 0.5626, 0.5608, 0.5038], ["O", 0.5193, 0.2888, 0.7151], ["O", 0.2087, 0.3684, 0.7229], ["Ga", 0.3527, 0.492, 0.8613], ["La", 0.513, 0.961, 0.9248], ["O", 0.3526, 0.4826, 0.9684], ["Ga", 0.9793, 0.1759, 0.6471], ["O", 0.725, 0.5687, 0.9607], ["Ga", 0.277, 0.8712, 0.8405], ["O", 0.0122, 0.4603, 0.8948], ["O", 0.3684, 0.021, 0.6551], ["La", 0.1729, 0.1266, 0.9011], ["O", 0.6586, 0.9323, 0.6023], ["Ga", 0.2374, 0.6372, 0.7888], ["La", 0.736, 0.6029, 0.5919], ["O", 0.3708, 0.8874, 0.9763], ["La", 0.1739, 0.4392, 0.9367], ["O", 0.2331, 0.7401, 0.6445], ["Ga", 0.0692, 0.1644, 0.51], ["O", 0.7119, 0.474, 0.5393], ["O", 0.7972, 0.4981, 0.6597], ["O", 0.1497, 0.2121, 0.8275], ["O", 0.3742, 0.8697, 0.4417], ["O", 0.5773, 0.1514, 0.8872], ["La", 0.8534, 0.5825, 0.9047], ["O", 0.2833, 0.4906, 0.8097], ["O", 0.0787, 0.1521, 0.7502], ["La", 0.3395, 0.848, 0.6963], ["O", 0.7308, 0.7134, 0.477], ["La", 0.9436, 0.9128, 0.9079], ["La", 0.2416, 0.7711, 0.9253], ["La", 0.7898, 0.2252, 0.9175], ["Ga", 0.63, 0.1437, 0.8355], ["La", 0.4023, 0.6759, 0.6016], ["O", 0.9205, 0.5041, 0.5887], ["O", 0.0758, 0.6413, 0.7991], ["O", 0.4915, 0.7655, 0.6521], ["La", 0.6053, 0.4745, 0.6939], ["O", 0.1282, 0.1095, 0.6432], ["O", 0.0668, 0.3229, 0.5188], ["O", 0.9179, 0.1186, 0.5269], ["La", 0.5394, 0.5251, 0.9361], ["Ga", 0.9339, 0.4246, 0.6408], ["O", 0.5097, 0.5197, 0.8605], ["O", 0.8964, 0.9533, 0.4569], ["Ga", 0.4489, 0.2414, 0.9093]]}, "structure_after_r2scan": {"lattice_angstrom": [[11.336, 0.0, 0.0], [0.0, 11.336, 0.0], [0.0, 0.0, 33.468]], "sites_fractional": [["Ga", 0.0104, 0.0245, 0.4232], ["Ga", 0.3161, 0.2617, 0.4325], ["Ga", 0.966, 0.4545, 0.4129], ["Ga", 0.2483, 0.7703, 0.425], ["Ga", 0.4908, 0.9687, 0.4262], ["Ga", 0.766, 0.2675, 0.4263], ["Ga", 0.4757, 0.4895, 0.4091], ["Ga", 0.6918, 0.6992, 0.4236], ["As", 0.1396, 0.3612, 0.3866], ["As", 0.3854, 0.1183, 0.3835], ["As", 0.1169, 0.8811, 0.3815], ["As", 0.352, 0.6322, 0.3787], ["As", 0.6239, 0.3638, 0.3794], ["As", 0.8757, 0.1351, 0.381], ["As", 0.6265, 0.8657, 0.3827], ["As", 0.8699, 0.6249, 0.3842], ["Ga", 0.0043, 0.2519, 0.3389], ["Ga", 0.2488, 0.0011, 0.3398], ["Ga", 0.9978, 0.7497, 0.3393], ["Ga", 0.2408, 0.4954, 0.3386], ["Ga", 0.4993, 0.2438, 0.3378], ["Ga", 0.7522, 0.0005, 0.3402], ["Ga", 0.4945, 0.7486, 0.339], ["Ga", 0.7468, 0.4962, 0.3388], ["As", 0.125, 0.125, 0.2964], ["As", 0.375, 0.375, 0.2964], ["As", 0.125, 0.625, 0.2964], ["As", 0.375, 0.875, 0.2964], ["As", 0.625, 0.125, 0.2964], ["As", 0.875, 0.375, 0.2964], ["As", 0.625, 0.625, 0.2964], ["As", 0.875, 0.875, 0.2964], ["Ga", 0.0, 0.0, 0.254], ["Ga", 0.25, 0.25, 0.254], ["Ga", 0.0, 0.5, 0.254], ["Ga", 0.25, 0.75, 0.254], ["Ga", 0.5, 0.0, 0.254], ["Ga", 0.75, 0.25, 0.254], ["Ga", 0.5, 0.5, 0.254], ["Ga", 0.75, 0.75, 0.254], ["As", 0.125, 0.375, 0.2117], ["As", 0.375, 0.125, 0.2117], ["As", 0.125, 0.875, 0.2117], ["As", 0.375, 0.625, 0.2117], ["As", 0.625, 0.375, 0.2117], ["As", 0.875, 0.125, 0.2117], ["As", 0.625, 0.875, 0.2117], ["As", 0.875, 0.625, 0.2117], ["Ga", 0.0, 0.25, 0.1694], ["Ga", 0.25, 0.0, 0.1694], ["Ga", 0.0, 0.75, 0.1694], ["Ga", 0.25, 0.5, 0.1694], ["Ga", 0.5, 0.25, 0.1694], ["Ga", 0.75, 0.0, 0.1694], ["Ga", 0.5, 0.75, 0.1694], ["Ga", 0.75, 0.5, 0.1694], ["As", 0.125, 0.125, 0.127], ["As", 0.375, 0.375, 0.127], ["As", 0.125, 0.625, 0.127], ["As", 0.375, 0.875, 0.127], ["As", 0.625, 0.125, 0.127], ["As", 0.875, 0.375, 0.127], ["As", 0.625, 0.625, 0.127], ["As", 0.875, 0.875, 0.127], ["Ga", 0.9997, 0.9971, 0.0837], ["Ga", 0.252, 0.2474, 0.0838], ["Ga", 0.0028, 0.499, 0.0858], ["Ga", 0.2438, 0.7579, 0.0858], ["Ga", 0.4988, 0.9997, 0.0804], ["Ga", 0.7506, 0.2505, 0.0848], ["Ga", 0.5066, 0.4953, 0.0853], ["Ga", 0.7489, 0.7513, 0.0824], ["As", 0.134, 0.3831, 0.0433], ["As", 0.3624, 0.1229, 0.0374], ["As", 0.1161, 0.8677, 0.0398], ["As", 0.3924, 0.6452, 0.0492], ["As", 0.625, 0.3698, 0.0409], ["As", 0.878, 0.129, 0.0422], ["As", 0.6323, 0.8767, 0.036], ["As", 0.8809, 0.6207, 0.0435], ["Ga", 0.9911, 0.2706, 0.0025], ["Ga", 0.2419, 0.9817, 0.9933], ["Ga", 0.0216, 0.7094, 0.9969], ["Ga", 0.2652, 0.5327, 0.0103], ["Ga", 0.5175, 0.2241, 0.9982], ["Ga", 0.7408, 0.0332, 0.9952], ["Ga", 0.4748, 0.7713, 0.9967], ["Ga", 0.7745, 0.482, 0.0023], ["La", 0.2423, 0.9866, 0.5973], ["La", 0.6505, 0.8322, 0.6735], ["Ga", 0.4373, 0.3931, 0.6053], ["O", 0.9058, 0.9298, 0.8031], ["La", 0.0475, 0.6674, 0.5971], ["O", 0.6377, 0.0309, 0.6877], ["O", 0.5634, 0.6843, 0.5574], ["O", 0.7988, 0.8118, 0.8751], ["O", 0.8155, 0.0369, 0.9468], ["O", 0.5961, 0.0924, 0.9796], ["O", 0.0586, 0.235, 0.9534], ["O", 0.4322, 0.2464, 0.6253], ["La", 0.9498, 0.1329, 0.8128], ["Ga", 0.2135, 0.0927, 0.7789], ["Ga", 0.8106, 0.0621, 0.4887], ["Ga", 0.0589, 0.2863, 0.7349], ["La", 0.0478, 0.4502, 0.8313], ["O", 0.3636, 0.6011, 0.4964], ["O", 0.3228, 0.8349, 0.544], ["O", 0.1521, 0.9556, 0.9469], ["La", 0.5522, 0.0673, 0.7464], ["O", 0.1368, 0.8442, 0.8704], ["La", 0.8633, 0.9565, 0.5806], ["O", 0.5574, 0.2325, 0.8012], ["La", 0.669, 0.4048, 0.8354], ["O", 0.9837, 0.1059, 0.8809], ["O", 0.6579, 0.9964, 0.8136], ["O", 0.5557, 0.4953, 0.6227], ["La", 0.8194, 0.6099, 0.7715], ["O", 0.0575, 0.8824, 0.6038], ["O", 0.1108, 0.092, 0.4598], ["O", 0.1673, 0.074, 0.5423], ["La", 0.3048, 0.1963, 0.6781], ["O", 0.7205, 0.1893, 0.4727], ["Ga", 0.8655, 0.6328, 0.6808], ["La", 0.2223, 0.542, 0.6902], ["O", 0.4314, 0.3899, 0.5493], ["O", 0.3144, 0.2169, 0.4854], ["O", 0.1624, 0.7614, 0.4731], ["O", 0.8741, 0.3693, 0.98], ["O", 0.4875, 0.7234, 0.9443], ["O", 0.1868, 0.6065, 0.5509], ["O", 0.3574, 0.9217, 0.8811], ["La", 0.2925, 0.0047, 0.492], ["O", 0.3129, 0.4752, 0.6305], ["O", 0.1515, 0.618, 0.9805], ["O", 0.3091, 0.3176, 0.8892], ["O", 0.7763, 0.218, 0.8465], ["O", 0.8473, 0.7453, 0.6405], ["La", 0.8984, 0.7776, 0.4892], ["O", 0.3605, 0.1119, 0.936], ["O", 0.2532, 0.6851, 0.7424], ["O", 0.5093, 0.8561, 0.7341], ["O", 0.8961, 0.753, 0.5537], ["Ga", 0.2583, 0.7102, 0.5149], ["La", 0.4019, 0.3421, 0.7661], ["O", 0.8683, 0.3799, 0.4462], ["O", 0.6974, 0.7495, 0.7961], ["O", 0.1419, 0.9044, 0.7144], ["O", 0.8897, 0.048, 0.6456], ["O", 0.9391, 0.7258, 0.7214], ["O", 0.979, 0.7335, 0.9442], ["O", 0.4294, 0.5197, 0.7273], ["O", 0.5095, 0.0213, 0.4781], ["O", 0.9378, 0.283, 0.61], ["La", 0.063, 0.8241, 0.7712], ["O", 0.8493, 0.5292, 0.8343], ["O", 0.2318, 0.9358, 0.7939], ["O", 0.345, 0.7189, 0.821], ["O", 0.4546, 0.0526, 0.5595], ["La", 0.8627, 0.3299, 0.5463], ["La", 0.5373, 0.205, 0.5206], ["La", 0.0005, 0.8922, 0.6705], ["La", 0.5144, 0.684, 0.7714], ["O", 0.9854, 0.2974, 0.6852], ["O", 0.3445, 0.13, 0.7493], ["La", 0.5793, 0.1031, 0.6226], ["La", 0.2573, 0.4213, 0.513], ["La", 0.5649, 0.8843, 0.5383], ["O", 0.398, 0.3977, 0.4468], ["O", 0.6801, 0.192, 0.5665], ["O", 0.706, 0.6516, 0.7083], ["O", 0.5173, 0.3111, 0.9515], ["Ga", 0.7631, 0.8716, 0.8248], ["O", 0.219, 0.5571, 0.8884], ["O", 0.6401, 0.5038, 0.7735], ["O", 0.5854, 0.5833, 0.4336], ["O", 0.0212, 0.5515, 0.6631], ["O", 0.7238, 0.4252, 0.901], ["O", 0.7556, 0.9398, 0.5189], ["O", 0.9748, 0.341, 0.7784], ["La", 0.5639, 0.5563, 0.5031], ["O", 0.506, 0.2743, 0.7117], ["O", 0.2092, 0.3513, 0.7246], ["Ga", 0.3344, 0.4688, 0.8637], ["La", 0.5027, 0.9641, 0.926], ["O", 0.341, 0.4779, 0.966], ["Ga", 0.9895, 0.1755, 0.647], ["O", 0.7204, 0.5799, 0.9629], ["Ga", 0.2752, 0.8576, 0.8396], ["O", 0.9868, 0.4234, 0.897], ["O", 0.373, 0.0152, 0.6552], ["La", 0.1945, 0.0935, 0.8935], ["O", 0.6643, 0.918, 0.6011], ["Ga", 0.2407, 0.6234, 0.7932], ["La", 0.7285, 0.5946, 0.5933], ["O", 0.3621, 0.8801, 0.9773], ["La", 0.1588, 0.4164, 0.9379], ["O", 0.2287, 0.7235, 0.6454], ["Ga", 0.073, 0.164, 0.5092], ["O", 0.7113, 0.4662, 0.5392], ["O", 0.7973, 0.4857, 0.6628], ["O", 0.1653, 0.1645, 0.8257], ["O", 0.367, 0.8693, 0.4414], ["O", 0.5472, 0.1406, 0.8849], ["La", 0.8449, 0.5919, 0.9049], ["O", 0.2776, 0.4703, 0.8106], ["O", 0.0755, 0.1273, 0.7496], ["La", 0.3302, 0.845, 0.6959], ["O", 0.7139, 0.7187, 0.4777], ["La", 0.9418, 0.9156, 0.9105], ["La", 0.2328, 0.7561, 0.9251], ["La", 0.8568, 0.2515, 0.9166], ["Ga", 0.6325, 0.1371, 0.8386], ["La", 0.3884, 0.6579, 0.6027], ["O", 0.9148, 0.5024, 0.5895], ["O", 0.078, 0.6306, 0.7998], ["O", 0.4805, 0.7522, 0.6517], ["La", 0.5978, 0.46, 0.6935], ["O", 0.1398, 0.1154, 0.6431], ["O", 0.0727, 0.3235, 0.5163], ["O", 0.9203, 0.1204, 0.5254], ["La", 0.5378, 0.5166, 0.9372], ["Ga", 0.9359, 0.4195, 0.642], ["O", 0.4924, 0.4866, 0.8665], ["O", 0.8934, 0.9598, 0.4551], ["Ga", 0.4379, 0.2357, 0.9117]]}, "definitions": "The barrier for holes is the channel's valence edge less the insulator's, and that for electrons is the insulator's conduction edge less the channel's. By our own rule, the glass's valence edge passes over one filled level for every 20 anions, which in oxides usually puts it 0.2 to 0.7 eV under the highest, and with nitrogen can put it further. Its conduction edge passes over up to as many empty levels that are spread over fewer than ten atoms.", "run_times": ["r²SCAN and HSE06 on the channel's crystal in our DFT code (8 atoms): 46 s on 16 vCPUs (Intel Xeon).", "melt, quench and vibrations of the glass with PET-MAD, 6 runs (100 atoms): 1,603 to 2,159 s each on 4 vCPUs (AMD EPYC).", "r²SCAN relaxation of the glass in our DFT code, 6 runs (100 atoms): 119 to 457 s each on 16 vCPUs (AMD EPYC, Intel Xeon).", "levels of the glass in our DFT code, once with HSE06 and twice with dielectric-dependent PBE0, 6 runs (100 atoms): 349 to 1,596 s each on 16 vCPUs (AMD EPYC, Intel Xeon).", "melt and quench of the insulator on the channel with PET-MAD, 10 runs (225 atoms): 536 to 1,262 s each on 16 vCPUs (AMD EPYC, Intel Xeon).", "r²SCAN relaxation of the stack in our DFT code, 10 runs (225 atoms): 290 to 1,063 s each on 16 vCPUs (AMD EPYC, Intel Xeon)."]}